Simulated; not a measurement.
{"formula": "Ba2SrOsO6", "space_group": "I4/m", "property": "Bader charges", "method": {"name": "r²SCAN, with Bader's analysis of the density", "program": "our DFT code", "known_error": "In our tests on over 100 crystals, our DFT code's and VASP's mean charges of an element differed by 0.01 e in the median, and by about 0.3 e at most, in perchlorates, where our DFT code's match a calculation with all the electrons."}, "notes": ["Sites are numbered by element in the order of the structure's list, and are given only where an element's atoms differ by 0.05 e or more.", "A Bader charge is not an oxidation state: in a salt it's usually smaller, and in an alloy it also counts how the atoms share the space.", "Our own script averages the atoms' charges, and gives any maximum of the density on a bond between two like atoms of a non-metal or metalloid to those atoms.", "Electrons between the atoms, as in an electride, count as an atom's unless the density has a maximum there.", "The values leave out spin–orbit coupling.", "The remaining notes are on the crystal's structure and ground state.", "Without a U, r²SCAN can turn an insulating oxide or halide with moments into a metal.", "The magnetic orders were compared without spin–orbit coupling, which is strong on Os, and can change which is lowest.", "r²SCAN can give a metal moments that are too large, or that the real one lacks, and can choose the wrong order."], "caution": "The crystal's structure or ground state is in some doubt; see the notes after the results.", "values": {"mean_charges_e": {"Ba": 1.59, "Sr": 1.58, "Os": 2.57, "O": -1.22}, "charges_of_unlike_sites_e": {"O1": -1.26, "O2": -1.2}, "mean_basin_volumes_Å3": {"Ba": 23.8, "Sr": 15.2, "Os": 9.9, "O": 14.0}}, "structure": {"cell": {"a": 5.983, "c": 8.736}, "sites": [["Ba", "4d", 0, 0.5, 0.25], ["Sr", "2a", 0, 0, 0], ["Os", "2b", 0, 0, 0.5], ["O", "4e", 0, 0, 0.2752], ["O", "8h", 0.231, 0.3297, 0]], "relaxed_in": "r²SCAN", "starting_structure": "a calculated one from the Open Quantum Materials Database"}, "ground_state": {"method": "r²SCAN", "program": "our DFT code", "energy_above_hull_meV_per_atom": 0, "magnetic_order": "antiferromagnetic"}, "notes_on_the_results": {"notes": ["The remaining notes are on the crystal's structure and ground state.", "The Os ions lie on a symmetry axis and, by a rough count from the net moment, may have their d level partly filled. Uniform strains that split it led to no clearly lower state, but no run started from a Jahn–Teller distortion that alternates from ion to ion. So r²SCAN could have missed a gap that needs such a distortion, or an order of the orbitals or charges.", "Spin–orbit coupling takes the ground state's density of states at the Fermi level from 0.38 to 0.30 per eV per atom."]}, "run_times": {"this_property": ["Our DFT code, r²SCAN single point with Bader charges (20 atoms, 288 k-points, spin-polarised): 44 s on 16 vCPUs (Intel Xeon)."]}}